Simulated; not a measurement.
{"formula": "FrNiAsO4", "space_group": "R-3", "property": "relaxed structure and formation energy", "method": {"name": "r²SCAN+U (U = 2.4 eV on Ni)", "program": "dft", "known_error": "On oxides and halides with a U in our tests, it missed measured formation enthalpies by 0.03 eV per atom and volumes by 1% on average."}, "notes": ["DFT took every step of the relaxation. No distortion of lower symmetry was looked for, except any that an order of spins or orbitals brings, so the crystal may be unstable against one.", "The values with spin–orbit coupling rest on a further run, with no atom moved and the spins started along c. All the others leave it out.", "The hull is built from a list of measured and predicted phases of these elements, in the same method. Most of those were relaxed by a learned potential and then loosely by DFT, which in a few left the potential's cell as it was.", "The energies of the metals with a U, and of O₂, F₂ and Cl₂, each have a shift that is fitted to measured formation enthalpies.", "A label such as O1 counts that element's sites, in the structure's order.", "Our list of phases has no other structure of this formula, so none was compared.", "Nearly all the compounds of Fr from which the hull is built are copies of like elements' compounds, so a missing competing phase is likelier than usual.", "Francium has no stable isotope, so this crystal is radioactive.", "Its gap is called direct or indirect in the zone of the magnetic cell, which is twice as large as the crystal's primitive cell and folds its bands.", "In our tests on oxides of divalent Mn or Ni, the gap in r²SCAN with a U was mostly too narrow, by up to 1.8 eV.", "r²SCAN+U can choose the wrong magnetic order, or give one to a crystal that really has none."], "structure": {"cell": {"a": 5.067, "c": 32.423}, "sites": [["Fr", "6c", 0, 0, 0.2116], ["Ni", "6c", 0, 0, 0.3343], ["As", "6c", 0, 0, 0.0524], ["O", "6c", 0, 0, 0.1041], ["O", "18f", 0.0042, 0.3246, 0.9637]], "relaxed_in": "r²SCAN+U (U = 2.4 eV on Ni)", "before_relaxation": {"source": "a guess, made by putting other elements into another crystal's structure, with its cell estimated from like compounds, by learned potentials and a fit to DFT's volumes", "space_group": "R-3", "cell": {"a": 5.124, "c": 31.199}, "sites": [["Fr", "6c", 0, 0, 0.2102], ["Ni", "6c", 0, 0, 0.3343], ["As", "6c", 0, 0, 0.0546], ["O", "6c", 0, 0, 0.1091], ["O", "18f", 0.0039, 0.3261, 0.9624]]}}, "values": {"formation_energy_eV_per_atom": -1.628, "energy_above_hull_meV_per_atom": 0, "band_gap_eV": 3.47, "gap_is_direct": false, "least_direct_gap_eV": 3.5, "density_g_per_cm3": 5.81, "volume_Å3_per_atom": 17.16, "magnetic_order": "antiferromagnetic", "kind_of_order_is_decided_in_this_method": true, "net_moment_μB_per_formula_unit": 0.0, "formation_energy_with_spin_orbit_eV_per_atom": -1.629, "band_gap_with_spin_orbit_eV": 3.47, "dimensions_of_bonding": 3, "is_polar": false, "nearest_neighbours_Å": {"As–O": 1.67, "Ni–O": 2.08, "Fr–O": 2.98}, "neighbours": {"Fr": "7 O (3 at 2.98, 3 at 3.25 and 1 at 3.49 Å)", "Ni": "6 O (3 at 2.08 and 3 at 2.09 Å) [NiO₆ octahedron]", "As": "4 O (1 at 1.67 and 3 at 1.72 Å) [AsO₄ tetrahedron]", "O1": "1 As at 1.67 Å and 4 Fr (3 at 2.98 and 1 at 3.49 Å)", "O2": "1 As at 1.72 Å, 2 Ni at 2.08 and 2.09 Å and 1 Fr at 3.25 Å"}, "shortest_distances_of_other_pairs_Å": {"Ni–Ni": 2.93, "Fr–As": 3.69, "Fr–Ni": 3.98}, "lowest_mixture_of_other_formulas": [{"formula": "Fr4As2O7", "space_group": "C2/c", "share_of_atoms": 0.464, "formation_energy_eV_per_atom": -1.823, "structure_is_by_analogy": true}, {"formula": "Ni3(AsO4)2", "space_group": "Cmce", "share_of_atoms": 0.29, "formation_energy_eV_per_atom": -1.414, "structure_is_from": "the Materials Project"}, {"formula": "Ni17O4(AsO6)2(AsO4)4", "space_group": "P2_1/c", "share_of_atoms": 0.245, "formation_energy_eV_per_atom": -1.373, "structure_is_from": "the Materials Project"}], "energy_above_that_mixture_meV_per_atom": -34}, "notes_on_the_results": {"notes": ["Through its 6 O, Ni shares edges with 3 Ni, and corners with 6 As. Through its 4 O, As shares corners with 6 Ni. That count leaves out Fr.", "The strongest bonds, judged by their lengths, form a three-dimensional network, which would be layers without the Fr–O bonds of 3.49 Å or more.", "The formation energy is relative to bcc Fr (a calculated form, as the solid has never been made), Ni's fitted energy, black As (not its usual form) and O₂'s fitted energy.", "The relaxed crystal is itself among the listed phases, one built by analogy with a form of CsNiAsO₄.", "Occupations of the d shells' natural orbitals, out of 1 for each spin, with U = 2.4 eV on Ni: Ni, majority 1.00 × 3, 0.99 × 2 and minority 1.00 × 3, 0.13 × 2."]}, "run_times": {"relaxation_and_ground_state": ["r²SCAN+U single point, 6 runs: from 17 s (14 atoms, 32 k-points, light settings) to 50 s (28 atoms, 16 k-points, spin-polarised, light settings) on 4 vCPUs (Intel Xeon), summing to 4.2 min.", "r²SCAN+U single point, 6 runs (spin-polarised): from 21 s (28 atoms, 16 k-points, light settings) to 4.3 min (28 atoms, 100 k-points) on 16 vCPUs (Intel Xeon), summing to 7.2 min.", "r²SCAN+U relaxation (14 atoms, 49 k-points, spin-polarised, 6 steps): 52 s on 16 vCPUs (Intel Xeon).", "r²SCAN+U single point with band energies, 3 runs (28 atoms, spin-polarised): from 58 s (16 k-points, bands at 14 k-points) to 3.4 min (100 k-points, bands at 107 k-points) on 16 vCPUs (Intel Xeon), summing to 7.2 min.", "r²SCAN+U+SOC single point with band energies (28 atoms, 16 k-points, bands at 14 k-points): 6.9 min on 16 vCPUs (Intel Xeon).", "Together these used 6.2 vCPU-hours."]}}